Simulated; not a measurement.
{"fragment": "Ti(cyclo[CCHCHCHCHCH])(C6H6)", "formula": "TiC12H11", "abbreviations": {"C6H6": "benzene, C6H6"}, "face": "Ti₅Si₃(0001)", "about": "Part of a network of reactions for the thermal atomic layer deposition of Ti5Si3 on itself. The slab was cut from the crystal at rev-vdW-DF2's lattice (a = 7.444, c = 5.105 Å), and is 7.7 Å thick, with its lowest 53% of atoms held and Si and Ti outermost. In rev-vdW-DF2 it had the lowest surface energy of 13 endings of 3 low-index faces that aren't polar, each in its smallest cell, at chemical potentials midway between those of the film's equilibria with its two neighbouring solids. It's a magnet in rev-vdW-DF2, with up to 0.3 μB on an atom, and the learned potentials that proposed its structures take no spin. In rev-vdW-DF2's tests of this slab with Cl, CO and an adatom, a finer k-mesh than the energies' moved an energy of adsorption by up to 0.005 eV (0.2%), and more held layers by 0.08 eV (3.8%), where the percentages are of those energies' mean size. The moments lie in the slab's held underside, and the calculated crystal has none. They vary by a few μB a cell with the method and the k-mesh, at little cost in energy. r²SCAN+rVV10 would make the clean slab a stronger magnet, and 10 meV an atom lower than without spin, but that state isn't used.", "method": "Plane-wave PAW DFT. rev-vdW-DF2 made the structures and vibrations, from starts that learned potentials proposed, and r²SCAN+rVV10, optB88-vdW and RPBE are single points on those structures. optB88-vdW is close kin to rev-vdW-DF2, so their agreement shows little, and RPBE has no dispersion, so it binds large fragments too weakly. A star marks what is adsorbed. Each fragment is alone in its cell on a clean face, where a film that grows is crowded and rough. Energies are electronic, with no zero-point energy unless they say so. The slab is Ti54Si36, with its lowest 48 atoms held, in a cell of 1.44 nm² by 25 Å, with a dipole correction. Its k-mesh is 2×2 shifted for structures and 2×2 shifted for energies, which are extrapolated from a Gaussian smearing of 0.2 eV. Each energy had a search for lower electronic states. rev-vdW-DF2's also tested for a magnet, and the other methods have spin only where it found one. Free molecules and solids were relaxed in rev-vdW-DF2 too, in cells and meshes of their own, and each method has one cutoff for them and the slab. Atoms count as bonded within 1.22 times the sum of their covalent radii plus 0.1 Å, and hollows of different stacking aren't told apart. Wavenumbers are with the slab held still, so by the reduced mass the stretch of a bond to one of its atoms is too low, by up to about half where that atom is much the lighter.", "search": "The learned potential PET-MAD relaxed 112 starts, which were made by docking it at random sites. It then tried 96 changes to the lowest. Another learned potential relaxed 144 more starts. DFT relaxed 2 of the proposed structures.", "known_errors": ["Against 9 binding energies of H, O and small molecules on Ru, Rh and Ir, derived from measurements, the mean absolute error was 0.33 eV (29% of the mean size) in rev-vdW-DF2, 0.49 (43%) in r²SCAN+rVV10, 0.33 (29%) in optB88-vdW and 0.29 (25%) in RPBE. In rev-vdW-DF2, all of them were too strong. RPBE's error is mostly that of NH₃ and two alkanes, which it binds too weakly or not at all. In rev-vdW-DF2, 7 differences between them of over 0.2 eV (0.61 on average) were 25% off, and 100% had the right sign. So rev-vdW-DF2 missed our pass mark (0.2 eV and 25%, with differences under 50% off and 85% right in sign). Trends between faces are barely tested. No measured case had a halogen, a precursor or a large ligand, or was on Mo or a compound.", "In all 26 whole reactions that were checked against tabulated enthalpies (of metal halides, carbonyls and RuO₄), all four methods put the way from the gaseous precursor to the film too far uphill, by a mean 1.6 to 1.9 eV a molecule (47% to 57% of the mean size). Their spread doesn't show this error, and how it's shared among the steps is unknown.", "A random 75 early fragments were searched again, about three times as hard and from another seed. In rev-vdW-DF2 that found a state over 0.1 eV lower (3% of a mean formation energy) in 6 of them, by at most 0.8 eV. The larger ones among them had had about 50 to 65 starts on PET-MAD, where later ones have 112."], "first_starts_that_became_something_else_on_PET-MAD": {"Ti(cyclo[CCHCHCHCHCH])2* + H*": 3, "Ti(cyclo[CCHCHCCHCH])(C6H6)* + H*": 2, "Ti(cyclo[CCHCCHCHCH])(C6H6)* + H*": 2, "Ti(cyclo[CCCHCHCHCH])(C6H6)* + H*": 1, "others": 2}, "formation_energy_eV": {"reaction": "Ti(solid) + 12 CH4(g) → Ti(cyclo[CCHCHCHCHCH])(C6H6)* + 18.5 H2(g)", "rev-vdW-DF2": 8.76, "r²SCAN+rVV10": 10.36, "optB88-vdW": 8.9, "RPBE": 13.27, "range": "4.51 eV, 44% of their mean size (1.60 eV without RPBE)", "signs": "agree"}, "in_rev-vdW-DF2": {"bonded": "Ti to 3 Si and 3 Ti; C to 1 Ti (×6); C to 2 Ti; C to 1 Si and 1 Ti; C to 3 Ti; H to 1 Ti", "bonds_to_the_slab_Å": {"Ti1–Si(s)": [2.52, 2.64, 2.96], "Ti1–Ti(s)": [2.67, 2.87, 3.37], "C4–Ti(s)": [2.22], "C6–Ti(s)": [2.33, 2.46], "C8–Ti(s)": [2.23], "C14–Si(s)": [1.99], "C14–Ti(s)": [2.51], "C15–Ti(s)": [2.26], "C17–Ti(s)": [2.32], "C19–Ti(s)": [2.43, 2.53, 2.58], "H20–Ti(s)": [2.14], "C21–Ti(s)": [2.3], "C23–Ti(s)": [2.42]}, "own_bonds_Å": {"Ti1–C2": 2.19, "Ti1–C4": 2.44, "C2–C4": 1.45, "C4–C6": 1.55, "C6–C8": 1.48, "C8–C10": 1.4, "C2–C12": 1.42, "C10–C12": 1.41, "Ti1–C14": 2.21, "Ti1–C15": 2.5, "C14–C15": 1.47, "C15–C17": 1.4, "C17–C19": 1.48, "C19–C21": 1.49, "C14–C23": 1.47, "C21–C23": 1.39}, "bader_charge_e": "not given, as its basins were doubtful", "work_function_eV": {"clean": 4.54, "with_it": 3.84}, "d_band_centre_of_the_bonded_atoms_when_clean_eV": 0.99, "moment_of_the_cell_μB": {"clean": 1.9, "with_it": 0.01}, "largest_move_of_a_slab_atom_Å": 0.31, "wavenumbers_cm-1": "96 100 135 142 145 169 177 230 234 261 270 287 306 320 333 389 400 473 477 526 554 563 579 584 619 623 658 678 712 727 744 768 788 828 876 883 885 926 932 943 967 969 1012 1053 1057 1091 1097 1106 1116 1149 1171 1203 1265 1288 1324 1334 1354 1384 1419 1434 1460 2670 2761 2819 2962 2969 3032 3065 3066 3081 3084 3090", "poses_and_their_eV_above_it_on_the_structures_mesh": [["Ti to 3 Si and 3 Ti; C to 1 Ti (×6); C to 2 Ti; C to 1 Si and 1 Ti; C to 3 Ti; H to 1 Ti", 0.0], ["Ti to 3 Si and 3 Ti; C to 1 Si and 1 Ti (×2); H to 1 Ti (×2); C to 2 Ti; C to 1 Ti (×5); C to 3 Ti", 0.12]], "structure_Å": "Ti1 0.00 0.00 1.33; C2 0.65 1.20 3.05; H3 0.97 0.48 3.80; C4 1.58 1.71 2.06; H5 2.61 1.31 2.17; C6 1.56 3.20 1.65; H7 2.49 3.73 1.99; C8 0.33 3.89 2.11; H9 0.36 4.99 2.22; C10 -0.72 3.19 2.71; H11 -1.65 3.74 2.92; C12 -0.61 1.86 3.16; H13 -1.39 1.46 3.80; C14 1.47 -1.63 1.60; C15 0.30 -2.36 2.09; H16 -0.57 -1.85 2.58; C17 0.42 -3.75 2.14; H18 -0.30 -4.41 2.62; C19 1.73 -4.25 1.66; H20 1.83 -5.35 1.87; C21 2.90 -3.49 2.17; H22 3.74 -3.99 2.65; C23 2.77 -2.11 2.09; H24 3.55 -1.42 2.41; Ti(s) -0.44 -0.28 -1.29; Ti(s) 1.75 1.73 -0.15; Ti(s) 0.24 -3.05 -0.06; Si(s) 1.78 -0.89 -0.22; Si(s) -2.15 -1.64 0.13; Si(s) -0.82 1.99 -0.20; Ti(s) 0.22 4.34 -0.07; Ti(s) 1.75 -5.79 -0.22; Ti(s) 3.16 -3.11 -0.08"}, "doubts": ["Some of these results are doubtful; see the notes after them."], "notes_on_the_results": {"doubts": ["It has no spin in r²SCAN+rVV10, which would make the slab a stronger magnet. Its energy includes rev-vdW-DF2's change with spin less the clean slab's, of -0.03 eV.", "It had the program's warning on its electronic state: changed order, uncompensated moments, unconfirmed state."]}, "run_times": ["a search for a fragment's poses with the learned potential PET-MAD (114 atoms): 966 s on 16 vCPUs (Intel Xeon).", "relaxations with a learned potential, and not DFT (114 atoms): 34 s on one shared H100.", "rev-vdW-DF2 relaxation of a slab, 3 runs (90 to 114 atoms): 512 to 941 s each on 16 vCPUs (AMD EPYC, Intel Xeon).", "rev-vdW-DF2 single point on a slab, with a search for lower electronic states, 5 runs (90 to 114 atoms): 33 to 3,149 s each on 16 vCPUs (AMD EPYC, Intel Xeon).", "r²SCAN+rVV10 single point on a slab, with a search for lower electronic states, 2 runs (90 to 114 atoms): 186 to 279 s each on 16 vCPUs (AMD EPYC, Intel Xeon).", "optB88-vdW single point on a slab, with a search for lower electronic states, 2 runs (90 to 114 atoms): 928 to 1,746 s each on 16 vCPUs (AMD EPYC, Intel Xeon).", "RPBE single point on a slab, with a search for lower electronic states, 2 runs (90 to 114 atoms): 1,398 to 1,607 s each on 16 vCPUs (AMD EPYC, Intel Xeon).", "rev-vdW-DF2 force constants of an adsorbate by finite differences in the DFT code, 4 runs (114 atoms): 1,237 to 1,579 s each on 16 vCPUs (AMD EPYC)."]}